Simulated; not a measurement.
{"formula": "LuVO4", "space_group": "I4_1/a", "property": "Bader charges", "method": {"name": "r²SCAN, with Bader's analysis of the density", "program": "our DFT code", "known_error": "In our tests on over 100 crystals, our DFT code's and VASP's mean charges of an element differed by 0.01 e in the median, and by about 0.3 e at most, in perchlorates, where our DFT code's match a calculation with all the electrons."}, "notes": ["A Bader charge is not an oxidation state: in a salt it's usually smaller, and in an alloy it also counts how the atoms share the space.", "Our own script averages the atoms' charges, and gives any maximum of the density on a bond between two like atoms of a non-metal or metalloid to those atoms.", "The remaining notes are on the crystal's structure and ground state.", "A real form can lie above another if it is made at high pressure or temperature. DFT can also misrank two forms, as r²SCAN puts rutile above anatase, and hcp Co above bcc.", "In our tests on thirteen oxides of pentavalent V, the gap in r²SCAN was from 13% narrower than the measured one to 30% wider, and more often wider."], "structure": {"origin_choice": 2, "cell": {"a": 4.97, "c": 10.992}, "sites": [["Lu", "4a", 0, 0.25, 0.125], ["V", "4b", 0, 0.25, 0.625], ["O", "16f", 0.1502, 0.006, 0.2938]], "relaxed_in": "r²SCAN", "starting_structure": "a calculated one from the Materials Project"}, "values": {"mean_charges_e": {"Lu": 2.3, "V": 2.31, "O": -1.15}, "mean_basin_volumes_Å3": {"Lu": 11.4, "V": 6.8, "O": 12.4}}, "ground_state": {"method": "r²SCAN", "program": "our DFT code", "energy_above_hull_meV_per_atom": 21, "magnetic_order": "none"}, "notes_on_the_results": {"notes": ["The remaining notes are on the crystal's structure and ground state.", "The crystal lies 21 meV per atom above another structure of this formula, a measured one (COD 9013518) in space group I4_1/amd."]}, "run_times": {"this_property": ["Our DFT code, r²SCAN single point with Bader charges (12 atoms, 288 k-points): 14 s on 4 vCPUs (AMD EPYC)."]}}